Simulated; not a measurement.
{"formula": "CaSiO3", "space_group": "P-1", "property": "surface energy and band edges", "of": {"face": "(1 0 -1)", "termination": "O (out of Ca2O), with 2 Ca (out of Ca2O) at 0.72 Å and O at 1.10 Å beneath it as cut"}, "method": {"name": "r²SCAN on a slab, with HSE06 for the band edges that are marked so", "program": "dft", "known_error": "In our tests on ten faces, ionisation energies were on average 0.4 eV off in HSE06 and 0.8 in r²SCAN, and up to 1.1 and 1.7 too low (MgO), and seven faces' affinities 0.3 and 0.4 eV off on average, and up to 0.9 and 1.2; the surface energy is untested."}, "notes": ["The band edges are the crystal's own, and leave out the face's states in the gap.", "The cut isn't flat, but goes round some atoms.", "The cut breaks 13.7 Ca–O (2.31 to 2.54 Å) bonds per nm², for the two new faces together.", "The slab is bare and stoichiometric. A learned potential (PET-OMat) chose its cut and starting positions, from which r²SCAN relaxed it, with its middle held. A reconstruction may have been missed.", "The remaining notes are on the crystal's structure and ground state.", "The gap in r²SCAN is typically 20 to 30% too narrow, by our tests."], "caution": "Some of these results are doubtful; see the notes after them.", "values": {"surface_energy_J_per_m2": 0.91, "ionisation_energy_eV": 6.01, "electron_affinity_eV": 0.44, "ionisation_energy_hse06_eV": 6.79, "electron_affinity_hse06_eV": 0.12, "gap_at_face_eV": 4.43, "filled_surface_states_above_valence_top_eV": 0.25, "empty_surface_states_below_conduction_bottom_eV": 0.88, "tensile_surface_stress_averaged_over_directions_N_per_m": -1.0, "outer_atoms_move_out_from_slab_middle_A": {"O": -0.12}}, "structure": {"cell": {"a": 7.075, "b": 7.32, "c": 7.925, "alpha": 103.42, "beta": 95.33, "gamma": 90.05}, "sites": [["Ca", "2i", 0.0289, 0.2509, 0.0054], ["Ca", "2i", 0.2602, 0.9235, 0.6996], ["Ca", "2i", 0.2633, 0.4293, 0.7039], ["Si", "2i", 0.2302, 0.5462, 0.3152], ["Si", "2i", 0.2308, 0.1119, 0.3149], ["Si", "2i", 0.4434, 0.7763, 0.103], ["O", "2i", 0.0346, 0.5634, 0.1983], ["O", "2i", 0.0357, 0.036, 0.1963], ["O", "2i", 0.2348, 0.1266, 0.5183], ["O", "2i", 0.2358, 0.6328, 0.5199], ["O", "2i", 0.2724, 0.3208, 0.2801], ["O", "2i", 0.2998, 0.731, 0.9288], ["O", "2i", 0.3298, 0.2267, 0.9021], ["O", "2i", 0.4063, 0.6293, 0.2296], ["O", "2i", 0.4075, 0.9877, 0.2273]], "relaxed_in": "r²SCAN", "starting_structure": "a measured one from the Crystallography Open Database", "slab": {"atoms": 90, "thickness_A": 16.4, "surface_cell": {"a": 7.32, "b": 10.12, "gamma": 100.5}}}, "ground_state": {"method": "r²SCAN", "program": "dft", "energy_above_hull_meV_per_atom": 0, "magnetic_order": "none"}, "notes_on_the_results": {"notes": ["The lowest of the face's empty states lies only 1.32 eV under the vacuum level, and so may reach well outside the face."]}, "run_times": {"this_property": ["The learned potential PET-OMat, first guess at the structure, which DFT may not use (30 atoms): 16 s on 4 vCPUs (AMD EPYC).", "The learned potential PET-OMat, screening and relaxations of candidate slabs, 4 runs: from 6.2 min (at most 128 atoms, 1 face) to 24 min (at most 128 atoms, 13 faces) on 16 vCPUs (AMD EPYC), summing to 44 min.", "r²SCAN relaxation in a fixed cell, 6 runs (cell with vacuum): from 21 s (60 atoms, 9 k-points, 6 steps) to 44 s (90 atoms, 9 k-points, 7 steps) on 16 vCPUs, summing to 3.0 min.", "r²SCAN single point, 12 runs: from 7 s (30 atoms, 36 k-points) to 35 s (90 atoms, 6 k-points, cell with vacuum) on 16 vCPUs (AMD EPYC), summing to 3.4 min.", "r²SCAN single point with band energies, 4 runs: from 6 s (30 atoms, 3×3×3 k-mesh, bands at 1 k-point) to 71 s (90 atoms, 9 k-points, bands at 20 k-points, cell with vacuum) on 16 vCPUs, summing to 3.6 min.", "r²SCAN single point with band energies (30 atoms, 18 k-points, bands at 1 k-point): 10 s on 4 vCPUs (AMD EPYC).", "HSE06 single point with band energies (30 atoms, 18 k-points, bands at 1 k-point): 25 s on 16 vCPUs (AMD EPYC).", "HSE06 single point, 3 runs (60 atoms, 4 k-points, cell with vacuum): 14 to 18 min each on 16 vCPUs (AMD EPYC), summing to 48 min.", "Together these used 27 vCPU-hours.", "These runs were for 3 cuts of its faces together."]}}